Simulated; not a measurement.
{"formula": "Ba2GeO4", "space_group": "P2_1/m", "property": "Bader charges", "method": {"name": "r²SCAN, with Bader's analysis of the density", "program": "our DFT code", "known_error": "In our tests on over 100 crystals, our DFT code's and VASP's mean charges of an element differed by 0.01 e in the median, and by about 0.3 e at most, in perchlorates, where our DFT code's match a calculation with all the electrons."}, "notes": ["Sites are numbered by element in the order of the structure's list, and are given only where an element's atoms differ by 0.05 e or more.", "A Bader charge is not an oxidation state: in a salt it's usually smaller, and in an alloy it also counts how the atoms share the space.", "Our own script averages the atoms' charges, and gives any maximum of the density on a bond between two like atoms of a non-metal or metalloid to those atoms.", "The remaining notes are on the crystal's structure and ground state.", "The gap in r²SCAN is typically 20 to 30% too narrow, by our tests."], "caution": "The crystal's structure or ground state is in some doubt; see the notes after the results.", "structure": {"cell": {"a": 5.906, "b": 6.03, "c": 7.546, "beta": 109.91}, "sites": [["Ba", "2e", 0.1846, 0.25, 0.0219], ["Ba", "2e", 0.3022, 0.25, 0.5712], ["Ge", "2e", 0.7638, 0.25, 0.211], ["O", "2e", 0.5596, 0.25, 0.3355], ["O", "2e", 0.6196, 0.25, 0.9628], ["O", "4f", 0.0413, 0.5193, 0.7292]], "relaxed_in": "r²SCAN", "starting_structure": "a calculated one from the Alexandria database"}, "values": {"mean_charges_e": {"Ba": 1.6, "Ge": 2.32, "O": -1.38}, "charges_of_unlike_sites_e": {"Ba1": 1.57, "Ba2": 1.63}, "mean_basin_volumes_Å3": {"Ba": 24.6, "Ge": 7.9, "O": 17.3}}, "ground_state": {"method": "r²SCAN", "program": "our DFT code", "energy_above_hull_meV_per_atom": 72, "magnetic_order": "none"}, "notes_on_the_results": {"notes": ["The remaining notes are on the crystal's structure and ground state.", "The crystal lies 72 meV per atom above another structure of this formula, one from the Materials Project in space group P2_1/c."]}, "run_times": {"this_property": ["Our DFT code, r²SCAN single point with Bader charges (14 atoms, 144 k-points): 24 s on 4 vCPUs (AMD EPYC)."]}}